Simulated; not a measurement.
{"formula": "ScHfCo2", "space_group": "Fm-3m", "property": "relaxed structure and formation energy", "method": {"name": "r²SCAN", "program": "dft", "known_error": "On magnetic metals in our tests, it missed measured formation enthalpies by 0.08 eV per atom and volumes by 2% on average. Its competing phases and elements may have used any of our builds. Put on one zero, their energies agreed within 0.13 meV per atom in nine of ten, but about one magnetic run in fifty ended in another state."}, "notes": ["A learned potential took the relaxation's first steps, and DFT finished it. No distortion of lower symmetry was looked for, except any that an order of spins or orbitals brings, so the crystal may be unstable against one.", "The values with spin–orbit coupling rest on a further run, with no atom moved and the spins started along c. All the others leave it out.", "The hull is built from a list of measured and predicted phases of these elements, in the same method. Most of those were relaxed by a learned potential and then loosely by DFT, which in a few left the potential's cell as it was.", "In our tests the cohesive energies of 22 transition metals missed by 0.4 eV per atom on average, and a compound carries its elements' errors in proportion.", "The states at the Fermi level are averaged over about 0.1 eV.", "The formation energy is relative to hcp Sc (ferromagnetic in r²SCAN, unlike the real metal; the moments lower that metal by about 40 meV per Sc atom), hcp Hf and ferromagnetic fcc Co (lower in r²SCAN than its usual form).", "The relaxed crystal is itself among the listed phases, one from the Materials Project.", "r²SCAN puts the magnetic metals Cr, Fe and Co too low in energy beside many of their compounds, so one that has been made can seem unstable, most of all where that element is among its competing phases. In our tests, the formation energies of CoSb, Co₂P, Zr₂Co, HfCo₂, FeGe, FeSi and Cr₃Si lay about 0.1 to 0.2 eV per atom above measured ones, but those of Pt's alloys with Cr or Fe (CrPt₃, FePt, FePt₃ and Fe₃Pt) lay about as far below.", "r²SCAN can give a metal moments that are too large, or that the real one lacks, and can choose the wrong order."], "values": {"formation_energy_eV_per_atom": -0.38, "energy_above_hull_meV_per_atom": 7, "cohesive_energy_eV_per_atom": 5.34, "band_gap_eV": 0.0, "states_at_fermi_level_per_eV_per_atom": 0.36, "unenhanced_sommerfeld_coefficient_mJ_per_K2_per_mol_of_atoms": 0.86, "density_g_per_cm3": 9.08, "volume_Å3_per_atom": 15.6, "magnetic_order": "ferromagnetic", "kind_of_order_is_decided_in_this_method": true, "net_moment_μB_per_formula_unit": 1.14, "formation_energy_with_spin_orbit_eV_per_atom": -0.385, "band_gap_with_spin_orbit_eV": 0.0, "states_at_fermi_level_with_spin_orbit_per_eV_per_atom": 0.37, "dimensions_of_bonding": 3, "is_polar": false, "nearest_neighbours_Å": {"Hf–Co": 2.73, "Sc–Co": 2.73}, "neighbours": {"Sc": "8 Co at 2.73 Å and 6 Hf at 3.15 Å", "Hf": "8 Co at 2.73 Å and 6 Sc at 3.15 Å", "Co": "4 Hf at 2.73 Å, 4 Sc at 2.73 Å and 6 Co at 3.15 Å"}, "lowest_mixture_of_other_formulas": [{"formula": "ScHf2Co3", "space_group": "P4/mmm", "share_of_atoms": 0.5, "formation_energy_eV_per_atom": -0.399, "structure_is_from": "Alexandria"}, {"formula": "Sc2HfCo3", "space_group": "P4/mmm", "share_of_atoms": 0.5, "formation_energy_eV_per_atom": -0.359, "structure_is_from": "OQMD"}], "energy_above_that_mixture_meV_per_atom": -1}, "structure": {"cell": {"a": 6.296}, "sites": [["Sc", "4a", 0, 0, 0], ["Hf", "4b", 0.5, 0.5, 0.5], ["Co", "8c", 0.25, 0.25, 0.25]], "relaxed_in": "r²SCAN", "before_relaxation": {"source": "a calculated one from the Materials Project", "space_group": "Fm-3m", "cell": {"a": 6.296}, "sites": [["Sc", "4a", 0, 0, 0], ["Hf", "4b", 0.5, 0.5, 0.5], ["Co", "8c", 0.25, 0.25, 0.25]]}}, "notes_on_the_results": {"notes": ["The crystal lies 7 meV per atom above another structure of this formula, one from Alexandria in space group P4/mmm. That structure has a formation energy of −0.387 eV per atom and 15.7 Å³ per atom, and is listed with 4 atoms in its primitive cell. On its own mesh of k-points, that structure's gap is zero in r²SCAN."]}, "run_times": {"relaxation_and_ground_state": ["The learned potential PET-OMat, first guess at the structure, which DFT may not use (4 atoms): 8 s on 4 vCPUs (Intel Xeon).", "r²SCAN single point, 10 runs: from 5 s (4 atoms, 9×9×9 k-mesh, light settings) to 36 s (8 atoms, 720 k-points, spin-polarised) on 4 vCPUs (AMD EPYC), summing to 2.5 min.", "r²SCAN single point (16 atoms, 256 k-points, spin-polarised, light settings): 15 s on 16 vCPUs (AMD EPYC).", "r²SCAN relaxation (4 atoms, 9×9×9 k-mesh, spin-polarised, 5 steps): 12 s on 4 vCPUs (AMD EPYC).", "r²SCAN relaxation, 4 runs (spin-polarised): from 11 s (8 atoms, 294 k-points, 5 steps) to 17 s (8 atoms, 720 k-points, 4 steps) on 16 vCPUs (AMD EPYC), summing to 54 s.", "r²SCAN single point with band energies (4 atoms, 15×15×15 k-mesh, bands at 132 k-points, spin-polarised): 27 s on 4 vCPUs (AMD EPYC).", "r²SCAN single point with density of states (4 atoms, 13×13×13 k-mesh, spin-polarised): 17 s on 4 vCPUs (AMD EPYC).", "r²SCAN+SOC single point with density of states (4 atoms, 13×13×13 k-mesh): 22 s on 16 vCPUs (AMD EPYC).", "Together these used 39 vCPU-minutes."]}}